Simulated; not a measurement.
{"formula": "MgCd3", "space_group": "P6_3/mmc", "property": "Seebeck coefficient against doping and temperature", "of": {"carriers": "electrons"}, "method": {"name": "Boltzmann equation at a constant relaxation time, on r²SCAN's bands with spin–orbit coupling", "program": "The DFT code and BoltzTraP2 26.3.1", "known_error": "In our tests on six undoped semimetals at 300 K, it had the wrong sign in four, and missed the measured coefficients by 9 to 177 μV/K. In later tests with the DFT code on ScAs and WSi₂, whose bands overlap by over 1 eV, it had the right signs, and missed their small coefficients by up to 7 μV/K. Our only test on a doped crystal whose bands overlap by over 0.1 eV in r²SCAN was Cu₃SbSe₄, which is really a semiconductor, and there it missed measured coefficients by up to 340 μV/K."}, "notes": ["Each mass is that of one parabolic band with as many electrons and the same conductivity or Seebeck coefficient. Those are of the electrons alone, and count the undoped crystal's own among them.", "The values without an axis are for grains of all orientations side by side.", "While one sign of carrier conducts, the coefficient depends on how the relaxation time changes with energy, and not on its length. The second set of values has scattering in proportion to the density of states, which in doped crystals missed measurements by more, nearly always falling short, and sometimes had the wrong sign. Among undoped semimetals it had the measured sign in CoSi, NbP, NbAs, TaAs and ScAs, but on r²SCAN's bands not in Fe₂VAl.", "Doping only moves the Fermi level in the static crystal's bands, which is crude at 10²¹ per cm³. Phonon drag and polarons are left out, and whether the crystal can be so doped or so heated isn't calculated."], "caution": "Some of these results are doubtful; see the notes after them.", "values": {"seebeck_coefficient_microvolt_per_K": null}, "structure": {"cell": {"a": 6.308, "c": 4.879}, "sites": [["Mg", "2c", "1/3", "2/3", 0.25], ["Cd", "6h", 0.833, 0.666, 0.25]], "relaxed_in": "r²SCAN", "starting_structure": "a measured one from the Crystallography Open Database"}, "ground_state": {"method": "r²SCAN", "program": "dft", "energy_above_hull_meV_per_atom": 0, "magnetic_order": "none"}, "notes_on_the_results": {"notes": ["The interpolation misses further points by about 14 meV, which is more than our check allows. So the figures are only a guide, and aren't counted as this crystal's values.", "The undoped crystal's own electrons and holes change the coefficient by 10 μV/K or more up to 10²¹ per cm³ at 300 K, up to 10²¹ at 600 K and up to 10²¹ at 900 K, and the second set's often at heavier doping and lower temperature too. Those values hang on the overlap, and on giving electrons and holes the same relaxation time. r²SCAN can close a real gap.", "The bands have an overlap of 1.88 eV, against an overlap of 1.83 eV without spin–orbit coupling. A narrow gap or an overlap can change much with the method, and these results with it.", "Within 0.3 eV of their bottom, the conduction bands have minima at a point near k = (0.04, 0, 0.44) (2 valleys), at A (one valley, shared by 3 bands, 0.03 eV higher) and at a point near k = (0.33, 0.33, 0.12) (4 valleys, 0.23 eV higher). Here k is in the reciprocal axes of the conventional cell. Valleys with a barrier of under 15 meV between them count as one.", "BoltzTraP2 interpolated the bands from 686 k-points that symmetry leaves distinct, and misses further points in and around the overlap by about 14 meV.", "If the real crystal has a gap, even HSE06 may leave it too narrow or closed, since the structure was relaxed without one, which can move the bonds that set it.", "The undoped values hang on the overlap, and the coefficient above all on the assumption that electrons and holes have the same relaxation time. At 900 K the two sets disagree even in its sign, so the bands alone don't settle it.", "The highest power factor is sought among the dopings of 10¹⁷ to 10²¹ per cm³ that give the coefficient the carriers' own sign, and leave the Fermi level within 0.5 eV of the overlap. At 600 and 900 K it is still rising at one of those limits. At 300, 600 and 900 K its coefficient is under 100 μV/K in size, so the carriers' own conduction of heat would leave a poor thermoelectric."]}, "run_times": {"this_property": ["r²SCAN+SOC single point with band energies, 4 runs (8 atoms, 441 k-points): from 16 s (bands at 35 k-points) to 50 s (bands at 262 k-points) on 16 vCPUs (AMD EPYC), summing to 2.4 min.", "BoltzTraP2, band interpolation and Boltzmann transport (8 atoms, 12 bands, 686 irreducible k-points): 34 s on 4 vCPUs (AMD EPYC).", "BoltzTraP2, band interpolation and search for valleys (8 atoms, 12 bands, 686 irreducible k-points): 32 s on 4 vCPUs (AMD EPYC).", "Together these used 43 vCPU-minutes."]}}